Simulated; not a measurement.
{"material": "amorphous SiO₂/largely crystalline HfO₂ with an oxide layer of 75% W and 25% Pb", "family": "dipole layers between amorphous silica and largely crystalline hafnia", "design": {"dopant": "Pb", "codopant": "W", "share": 75}, "added_cations_1e14_per_cm2": {"Pb": 1.81, "W": 5.44}, "method": "Learned potentials made this structure. NEP89 quenched the two films, and PET-MAD relaxed them, and then, with every mass set to 25 u, melted the middle of the stack at 5000 K, held it at 3200 K for 4.5 ps, cooled it to 1400 K in 9 ps and then to 100 K, and relaxed it. r²SCAN at 500 eV (PAW, Γ point, dipole correction) then relaxed it for up to 12 steps, towards 0.12 eV/Å. Atoms tagged 0 stayed where the potentials put them, and those tagged 2 moved as one body. The undoped stacks' and crystalline oxides' values were calculated beforehand in the DFT code, with the same PAW files. A threshold shift is the vacuum step of a blank, which is the same stack with a layer of HfO₂, less this stack's.", "check_against_measurements": "This method missed its check: for six elements, differences between mean shifts were 0.32 V off, where 0.25 was allowed and predicting no change gives 0.44. That supports a large change's direction, and not its size. The other quantities are unchecked. No measured shift was compared for Pb. No measured shift was compared for W.", "limits": "There is no silicon channel, gate metal or fixed charge, and the layer was put at the interface by hand. The potentials have no explicit long-range electrostatics. PET-MAD's energies favour large dipoles more than r²SCAN's do, so it probably exaggerates differences between layers. The slab's free faces can set its gap. The melt's height is fixed by an assumed volume for each oxide, which the added thickness mostly repeats.", "note": "This is one small glass. Its step scatters from glass to glass by 0.6 to 1.2 V, depending on the layer, so only the mean of many is a prediction. A state's shares are as the DFT code divides it among the atoms, and another division would give other shares.", "zero_of_the_shifts": "The blank only adds HfO₂ to HfO₂, which should shift nothing, yet its vacuum step lies 0.26 ± 0.05 V from that of the stack with no layer, for an unknown cause. So the zero of these shifts is unsure by about that much, and those from the blank were mostly more negative than the measured ones.", "threshold_shift_of_all_cells_V": {"mean": -0.523, "standard_error": 0.065, "cells": 128, "mean_from_the_stack_with_no_layer": -0.258}, "r2SCAN": {"vacuum_step_hafnia_less_silica_eV": -1.192, "slab_gap_eV": 2.867, "highest_filled_state_shares": {"Si": 0.03, "O": 0.75, "Hf": 0.0, "Pb": 0.2, "W": 0.02}, "lowest_empty_state_shares": {"Si": 0.01, "O": 0.39, "Hf": 0.03, "Pb": 0.0, "W": 0.56}, "threshold_shift_V": -0.181, "largest_force_left_eV_per_angstrom": 0.069, "dopants": {"Pb": {"effective_coordination_number": 2.7, "oxygen_bond_angstrom": 2.27, "share_of_its_oxygens_on_Si": 0.71, "share_of_its_oxygens_on_Hf": 0.0}, "W": {"effective_coordination_number": 4.38, "oxygen_bond_angstrom": 1.823, "share_of_its_oxygens_on_Si": 0.08, "share_of_its_oxygens_on_Hf": 0.54}}, "Si_O_Si_bridges": 44, "oxygens_on_one_Si": 7, "O_O_bonds": 0}, "structure_from_the_learned_potentials": {"cell_angstrom": [10.5, 10.5, 30.0], "elements": "Si Si Si O Si O Si O O O O Si Si Si Si O O Si O Si Si O O Si O Si O O Si O O Si O Si O Si Si O Si Si Si O O O O O O O O Si O O O O Si O O O O O O O O O O O O O O O O O O Hf Hf O O O O O O O O O Hf O O O O O O O O Hf O O O Hf O Hf O O Hf O Hf Hf Hf O O O Hf O O Hf Hf O O Hf O O Hf Hf O O O Hf Hf O O Hf Hf O Hf O O O O Hf Hf O O Hf O O O O O O O Pb W O O W O O O W W O W Pb W O O O O O O O O O", "tags": "1011110001110111010111011010011010000100011100000101010010010000010101112111121121112221222121112212112211222222221122221121211112112121121212211111111111111111111111111111", "positions_angstrom": [[2.562, 7.971, 12.257], [4.583, 10.281, 5.953], [4.404, 6.414, 10.528], [0.834, 0.929, 10.716], [8.905, 8.589, 11.794], [8.121, 3.917, 9.93], [7.96, 3.932, 8.339], [3.571, 0.845, 5.195], [2.392, 4.998, 7.457], [1.606, 3.39, 15.214], [5.698, 6.722, 9.554], [0.106, 6.196, 12.396], [2.43, 1.911, 5.712], [4.116, 3.821, 12.34], [5.314, 2.104, 10.229], [3.062, 0.539, 9.626], [4.439, 0.126, 7.556], [1.898, 4.423, 14.01], [9.932, 1.533, 7.211], [8.725, 3.931, 11.45], [9.761, 1.02, 10.983], [4.024, 7.544, 11.655], [4.771, 2.489, 8.734], [1.764, 10.217, 10.214], [6.45, 1.117, 10.577], [3.667, 1.329, 8.358], [3.168, 6.317, 9.505], [2.744, 3.464, 5.284], [8.448, 7.494, 6.51], [7.337, 8.68, 12.078], [4.91, 3.508, 13.659], [3.612, 7.319, 6.24], [1.47, 6.85, 11.792], [7.721, 10.218, 5.771], [0.664, 5.128, 5.591], [2.115, 6.365, 8.289], [6.062, 6.389, 7.979], [9.425, 2.441, 11.634], [2.249, 4.91, 5.832], [8.604, 1.15, 8.065], [9.87, 1.815, 5.608], [4.605, 5.036, 11.357], [9.664, 7.507, 12.772], [9.377, 8.153, 10.31], [9.361, 3.34, 5.27], [0.924, 1.578, 5.143], [7.606, 2.42, 7.88], [9.434, 7.773, 7.788], [8.337, 8.736, 5.469], [10.379, 7.994, 9.063], [4.711, 6.505, 7.118], [4.291, 2.521, 11.329], [7.852, 10.403, 7.384], [9.306, 10.252, 11.961], [9.651, 4.77, 6.014], [9.295, 4.494, 7.586], [0.704, 6.601, 9.016], [6.132, 10.405, 5.426], [3.072, 6.178, 5.184], [7.569, 4.072, 12.512], [4.128, 8.732, 5.654], [7.008, 7.414, 7.204], [8.808, 6.131, 5.679], [6.715, 4.896, 7.968], [2.352, 7.602, 7.25], [0.938, 9.267, 9.153], [8.712, 0.802, 5.028], [2.207, 9.366, 11.497], [2.51, 1.845, 7.339], [9.005, 0.812, 9.569], [1.314, 8.708, 17.428], [9.811, 5.162, 11.437], [8.61, 1.732, 24.899], [2.835, 6.926, 20.902], [8.299, 0.002, 20.816], [4.371, 3.838, 19.192], [9.711, 0.051, 19.265], [8.58, 3.483, 22.944], [10.326, 5.424, 17.659], [3.548, 1.311, 17.279], [0.926, 8.718, 24.972], [4.429, 8.813, 21.359], [9.696, 3.35, 19.457], [1.751, 0.095, 19.276], [4.735, 5.22, 23.428], [8.614, 8.724, 24.908], [8.578, 10.472, 22.952], [1.907, 1.837, 21.007], [5.855, 3.474, 23.132], [3.365, 1.725, 24.91], [8.583, 6.982, 22.943], [4.396, 1.707, 21.308], [0.61, 6.977, 23.143], [3.262, 3.365, 20.835], [2.459, 8.204, 13.865], [5.997, 0.512, 16.4], [3.366, 8.716, 24.899], [7.324, 6.974, 24.525], [1.988, 8.787, 20.954], [9.99, 5.228, 23.43], [9.154, 7.928, 18.923], [5.764, 8.668, 17.586], [7.319, 3.478, 24.524], [3.331, 6.954, 22.95], [8.471, 7.246, 20.809], [3.151, 0.071, 20.802], [9.99, 8.723, 23.441], [3.325, 10.477, 22.954], [3.326, 3.465, 22.945], [3.364, 5.211, 24.904], [9.991, 1.726, 23.437], [0.924, 1.726, 24.967], [0.921, 5.226, 24.962], [7.322, 10.476, 24.532], [5.679, 8.615, 19.824], [9.529, 5.393, 21.088], [0.603, 3.476, 23.146], [2.075, 10.472, 24.542], [6.175, 8.721, 24.956], [0.604, 10.473, 23.158], [8.279, 3.249, 20.869], [2.328, 2.812, 16.987], [6.17, 5.225, 24.954], [9.748, 1.639, 21.322], [8.611, 5.232, 24.895], [0.47, 4.994, 19.595], [7.854, 8.89, 17.636], [0.983, 10.092, 15.207], [4.402, 10.173, 19.128], [2.074, 6.968, 24.535], [0.586, 8.894, 19.414], [1.944, 5.008, 21.017], [4.734, 1.725, 23.434], [9.81, 8.746, 21.265], [6.172, 1.731, 24.957], [7.219, 1.651, 20.833], [6.9, 4.388, 19.954], [4.742, 8.72, 23.432], [0.457, 1.668, 19.58], [5.85, 10.475, 23.148], [9.068, 5.001, 15.183], [2.074, 3.472, 24.533], [5.856, 6.97, 23.134], [4.53, 5.22, 21.28], [9.264, 1.866, 14.733], [1.186, 6.892, 19.567], [5.481, 5.618, 17.637], [1.752, 3.415, 18.895], [0.504, 1.733, 17.28], [6.869, 0.194, 12.692], [9.654, 6.236, 16.208], [5.726, 5.99, 15.033], [2.505, 3.836, 12.624], [4.239, 5.744, 15.916], [0.44, 7.281, 15.448], [3.584, 9.583, 15.912], [6.775, 6.854, 19.714], [4.65, 10.294, 17.184], [1.837, 8.682, 15.676], [7.182, 8.767, 21.299], [5.425, 5.313, 19.392], [6.921, 3.72, 14.568], [9.42, 1.29, 16.352], [8.172, 7.189, 16.513], [3.785, 4.105, 16.618], [7.156, 9.958, 19.168], [3.328, 7.164, 16.47], [0.584, 5.283, 13.646], [8.846, 10.03, 16.386], [4.251, 6.956, 19.477], [8.237, 2.168, 17.219], [3.05, 5.482, 14.509]]}, "structure_after_r2SCAN": {"cell_angstrom": [10.5, 10.5, 30.0], "elements": "Si Si Si O Si O Si O O O O Si Si Si Si O O Si O Si Si O O Si O Si O O Si O O Si O Si O Si Si O Si Si Si O O O O O O O O Si O O O O Si O O O O O O O O O O O O O O O O O O Hf Hf O O O O O O O O O Hf O O O O O O O O Hf O O O Hf O Hf O O Hf O Hf Hf Hf O O O Hf O O Hf Hf O O Hf O O Hf Hf O O O Hf Hf O O Hf Hf O Hf O O O O Hf Hf O O Hf O O O O O O O Pb W O O W O O O W W O W Pb W O O O O O O O O O", "tags": "1011110001110111010111011010011010000100011100000101010010010000010101112111121121112221222121112212112211222222221122221121211112112121121212211111111111111111111111111111", "positions_angstrom": [[2.614, 8.079, 12.235], [4.583, 10.281, 5.953], [4.435, 6.462, 10.498], [0.775, 0.911, 10.761], [8.842, 8.619, 11.75], [8.166, 3.956, 9.922], [7.96, 3.932, 8.339], [3.571, 0.845, 5.195], [2.392, 4.998, 7.457], [1.8, 3.682, 15.158], [5.71, 6.801, 9.524], [0.116, 6.306, 12.385], [2.43, 1.911, 5.712], [4.214, 3.95, 12.323], [5.297, 2.108, 10.232], [3.023, 0.616, 9.629], [4.439, 0.126, 7.556], [2.038, 4.716, 13.958], [9.932, 1.533, 7.211], [8.769, 3.998, 11.445], [9.701, 1.044, 11.012], [4.051, 7.554, 11.654], [4.771, 2.489, 8.734], [1.737, 10.263, 10.189], [6.379, 1.043, 10.524], [3.667, 1.329, 8.358], [3.175, 6.332, 9.504], [2.744, 3.464, 5.284], [8.448, 7.494, 6.51], [7.264, 8.634, 11.967], [4.981, 3.733, 13.672], [3.612, 7.319, 6.24], [1.457, 7.018, 11.794], [7.721, 10.218, 5.771], [0.664, 5.128, 5.591], [2.115, 6.365, 8.289], [6.062, 6.389, 7.979], [9.399, 2.48, 11.644], [2.249, 4.91, 5.832], [8.604, 1.15, 8.065], [9.87, 1.815, 5.608], [4.733, 5.074, 11.263], [9.6, 7.557, 12.746], [9.391, 8.199, 10.293], [9.361, 3.34, 5.27], [0.924, 1.578, 5.143], [7.606, 2.42, 7.88], [9.434, 7.773, 7.788], [8.337, 8.736, 5.469], [10.389, 8.017, 9.05], [4.711, 6.505, 7.118], [4.369, 2.582, 11.39], [7.852, 10.403, 7.384], [9.187, 10.283, 11.968], [9.651, 4.77, 6.014], [9.295, 4.494, 7.586], [0.711, 6.62, 9.022], [6.132, 10.405, 5.426], [3.072, 6.178, 5.184], [7.611, 4.22, 12.485], [4.128, 8.732, 5.654], [7.008, 7.414, 7.204], [8.808, 6.131, 5.679], [6.715, 4.896, 7.968], [2.352, 7.602, 7.25], [0.935, 9.301, 9.124], [8.712, 0.802, 5.028], [2.318, 9.438, 11.414], [2.51, 1.845, 7.339], [8.982, 0.836, 9.578], [1.397, 9.351, 17.279], [9.902, 5.192, 11.447], [8.665, 2.481, 24.8], [2.917, 7.664, 20.802], [8.372, 0.721, 20.707], [4.488, 4.537, 19.127], [9.813, 0.766, 19.194], [8.635, 4.231, 22.845], [10.452, 6.047, 17.531], [3.647, 1.867, 17.152], [0.981, 9.467, 24.873], [4.486, 9.53, 21.26], [9.789, 4.077, 19.378], [1.854, 0.833, 19.154], [4.79, 5.969, 23.329], [8.669, 9.473, 24.809], [8.632, 11.22, 22.853], [1.981, 2.535, 20.959], [5.91, 4.222, 23.033], [3.42, 2.473, 24.811], [8.638, 7.731, 22.844], [4.469, 2.443, 21.196], [0.665, 7.725, 23.044], [3.311, 4.083, 20.743], [2.598, 8.482, 13.803], [6.059, 1.09, 16.181], [3.421, 9.464, 24.8], [7.379, 7.722, 24.426], [2.054, 9.522, 20.839], [10.045, 5.977, 23.331], [9.287, 8.604, 18.837], [5.845, 9.298, 17.488], [7.374, 4.226, 24.426], [3.386, 7.702, 22.851], [8.549, 7.97, 20.713], [3.245, 0.789, 20.683], [10.045, 9.472, 23.342], [3.38, 11.226, 22.855], [3.381, 4.213, 22.846], [3.419, 5.96, 24.806], [10.046, 2.474, 23.338], [0.979, 2.475, 24.868], [0.976, 5.975, 24.863], [7.377, 11.224, 24.434], [5.761, 9.328, 19.735], [9.622, 6.139, 20.993], [0.658, 4.224, 23.047], [2.13, 11.22, 24.443], [6.23, 9.47, 24.857], [0.659, 11.222, 23.06], [8.355, 3.979, 20.768], [2.435, 3.352, 16.98], [6.224, 5.973, 24.855], [9.808, 2.372, 21.24], [8.666, 5.981, 24.796], [0.567, 5.719, 19.508], [7.944, 9.46, 17.558], [1.167, 10.556, 14.919], [4.498, 10.831, 18.998], [2.129, 7.716, 24.436], [0.692, 9.608, 19.282], [2.018, 5.744, 20.943], [4.789, 2.474, 23.335], [9.878, 9.47, 21.162], [6.227, 2.479, 24.858], [7.308, 2.378, 20.68], [6.996, 5.164, 19.9], [4.797, 9.468, 23.333], [0.534, 2.386, 19.542], [5.905, 11.223, 23.049], [9.082, 5.537, 15.101], [2.129, 4.22, 24.434], [5.911, 7.719, 23.035], [4.606, 5.982, 21.177], [9.347, 2.496, 14.768], [1.304, 7.607, 19.45], [5.551, 6.281, 17.532], [1.867, 4.099, 18.875], [0.533, 2.425, 17.28], [6.66, 0.083, 12.614], [9.719, 6.791, 16.075], [5.77, 6.46, 14.893], [2.606, 4.086, 12.576], [4.307, 6.254, 15.818], [0.506, 7.818, 15.3], [3.695, 10.098, 15.775], [6.888, 7.603, 19.542], [4.751, 10.867, 17.026], [1.951, 9.173, 15.539], [7.248, 9.49, 21.209], [5.499, 6.034, 19.298], [6.984, 4.102, 14.572], [9.445, 1.944, 16.395], [8.267, 7.768, 16.433], [3.855, 4.672, 16.616], [7.276, 10.612, 19.042], [3.358, 7.668, 16.33], [0.659, 5.498, 13.675], [8.964, 10.651, 16.382], [4.337, 7.674, 19.37], [8.217, 2.807, 17.217], [3.141, 5.838, 14.413]]}, "run_times": ["melt and quench of 2 cells with the learned potential PET-MAD, 64 runs (172 atoms): 2,232 to 5,396 s each on 4 vCPUs (AMD EPYC, Intel Xeon).", "r²SCAN relaxation, 128 runs (172 atoms): 120 to 1,000 s each on 16 vCPUs (AMD EPYC, Intel Xeon).", "HSE06 single point, 4 runs (172 atoms): 479 to 562 s each on 16 vCPUs (AMD EPYC)."]}